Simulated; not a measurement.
{"formula": "Ba2CaAl2P4", "space_group": "C2/m", "property": "point defect", "of": {"defect": "Ba vacancy"}, "method": {"name": "HSE06 supercell at one k-point, with the atoms held where r²SCAN+rVV10 left them after a search in PBEsol, and corrected for its size", "program": "VASP 6.6.1, with our DFT code for the band gap and the permittivities, and pydefect 0.10.1 for the correction"}, "notes": ["Charges from +2 to −2 were calculated, in a supercell of 54 atoms whose images lie 10.7 Å apart. There, at one mean-value k-point, away from Γ, VASP relaxed 29 defect structures with PBEsol, and then, with r²SCAN+rVV10, the best at each charge that the defect held. A relaxation stops, often at its first step in the second functional, once it is predicted to gain under 4 meV more in the first or 8 meV in the second, and that gain is counted. One that runs out of steps may have up to 50 meV left. The size correction (after Kumagai and Oba) uses a static permittivity of 14.5 to 17.1 by axis.", "At a charge of 0 or above, the vacancy's holes can bond the anions around it in many ways. So further starting structures brought those anions together, or moved one towards the empty site. The most promising new structures, if any, were also relaxed in r²SCAN+rVV10, and count where it finds them clearly lower. A still lower one isn't ruled out."], "caution": "The crystal's structure or ground state is in some doubt; see the notes after the results.", "structure": {"cell": {"a": 15.568, "b": 4.015, "c": 7.581, "beta": 109.69}, "sites": [["Ba", "4i", 0.1233, 0, 0.5421], ["Ca", "2a", 0, 0, 0], ["Al", "4i", 0.329, 0, 0.0229], ["P", "4i", 0.2109, 0, 0.1747], ["P", "4i", 0.4723, 0, 0.2469]], "relaxed_in": "r²SCAN+rVV10", "starting_structure": "a calculated one from the Alexandria database"}, "values": {"host_band_gap_eV": 1.01, "stable_charges": [0, -2], "further_charges_may_be_stable": true, "transition_levels": [{"charges": "0/-2", "above_valence_band_eV": 0.24, "below_conduction_band_eV": 0.77}]}, "ground_state": {"method": "r²SCAN+rVV10", "program": "our DFT code", "energy_above_hull_meV_per_atom": 6, "magnetic_order": "none"}, "notes_on_the_results": {"notes": ["VASP then ran HSE06 on three of the defect's structures and on the perfect cell, with the atoms held. Those are the states that were stable in r²SCAN or might become so, and the hybrid hasn't tested any other charge. The valence-band top is the perfect cell's highest level, moved by r²SCAN's step from its k-point to the true top, and the gap of 1.0 eV is HSE06's by our DFT code.", "As the Fermi level rises through the gap, the defect's charge goes from 0 to −2. (0/−2) lies 0.24 eV above the valence-band top and 0.77 eV below the conduction-band bottom. It takes more than one electron at once, but there the charge −1 lies 0.08 eV higher by a hydrogen-like estimate, so near that a negative U isn't shown. No positive state was found to be stable in the gap (though the crossing (+2/0) lies only 0.08 eV inside the valence band).", "Counting from the valence-band top, the study from r²SCAN+rVV10's energies, in the same gap, has (0/−2) at 0.24 eV.", "At a charge of −2, its 7 nearest P (at first 3.23 to 3.49 Å away) move about 0.05 Å outwards, its nearest Ba (at first 3.67 Å away) moves about 0.4 Å inwards, its 2 nearest Al (at first 3.72 Å away) move about 0.05 Å inwards, and its nearest Ca (at first 3.91 Å away) moves about 0.15 Å inwards. At a charge of 0, its 7 nearest P (at first 3.23 to 3.49 Å away) move by up to 0.3 Å outwards and 0.4 Å inwards, its nearest Ba (at first 3.67 Å away) moves by under 0.05 Å on average, its 2 nearest Al (at first 3.72 Å away) move by up to 0.4 Å inwards, and its nearest Ca (at first 3.91 Å away) moves about 0.3 Å inwards, and two P have formed a bond of 2.48 Å.", "The remaining notes are on the crystal's structure and ground state.", "At its size, the gap in r²SCAN+rVV10 is typically 20 to 40% too narrow, by our tests, and can be under half the real one."], "on_the_method": {"known_error": "This sort of defect wasn't checked systematically, but donors' levels deeper than 0.1 eV were 0.3 eV from measured ones on average, and anion vacancies' 0.5 eV."}}, "run_times": {"this_property": ["Our DFT code, r²SCAN single point, 2 runs (9 atoms): 9 s (48 k-points) and 17 s (200 k-points) on 4 vCPUs (AMD EPYC).", "Our DFT code, r²SCAN single point with band energies (9 atoms, 108 k-points, bands at 179 k-points): 9 s on 16 vCPUs (AMD EPYC).", "Our DFT code, r²SCAN single point with band energies, 2 runs (9 atoms, 108 k-points): 12 s (bands at 37 k-points) and 20 s (bands at 32 k-points) on 4 vCPUs (AMD EPYC).", "Our DFT code, HSE06 single point with band energies (9 atoms, 80 k-points, bands at 3 k-points): 2.0 min on 16 vCPUs (AMD EPYC).", "Our DFT code, r²SCAN single point with band energies (9 atoms, 96 k-points, bands at 4 k-points): 12 s on 4 vCPUs (AMD EPYC).", "Our DFT code, r²SCAN DFPT Γ-point phonons, permittivity and Born charges with their ground state (9 atoms, 200 k-points, 945-point k-mesh for the density and further k-points of its own for the field's response): 1.7 min on 16 vCPUs (AMD EPYC).", "pydefect, finite-size charge corrections, 21 runs: 2 to 3 s each on 4 vCPUs (Intel Xeon), summing to 45 s.", "Its runs, timed or not, include those on the perfect crystal, and the semilocal search for the defect's structures."]}}